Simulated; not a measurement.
{"subject": "A step of wet etching: the Si–N bond of Si(OH)₃–N(SiH₃)₂, attacked in water by water, helped by acetic acid, with 3 further water molecules", "context": "The cluster is a free molecule that stands for one site of silicon nitride, with no lattice to hold it. The etchant is met in etchants and developers with acetic acid. Clusters and etchants are crossed systematically, so this needn't be a workable etch, and one step's rate isn't a film's etch rate.", "cluster_smiles": "O[Si:1](O)(O)[N:2]([SiH3])[SiH3]", "etchant_smiles": "[OH2:3].CC(O)=O", "numbered_atoms": "1 is the centre, 2 leaves it, and 3 or an atom like it attacks. Protons on N, O, S and halogens are free to move, so the names are of the starting forms.", "total_charge": 0, "method": {"search": "A learned potential (OrbMol-v2), with a correction for the solvent that we fitted to DFT, searched at random for the complexes, intermediates and saddles, with protons passing directly or by way of the other molecules. It kept only paths on which the named etchant breaks the named bond, though a water may bind the centre too, and which leave the cluster's other bonds whole. So an attack by another of the molecules, on another bond or on a capping group may be faster. Most of that search ran on a quicker network that we taught to copy the potential, which then refined the lowest. All structures are closed shells, so no path by way of radicals, or of the solid's own electrons and holes, was searched.", "structures_and_vibrations": "B3LYP-D4 in PySCF, in a C-PCM continuum of water with SMD's radii (but at least 2 Å for metals), then converged the lowest candidates, followed each saddle downhill to both its ends by relaxations in short steps, and gave the vibrations, by differences of its forces. Its basis is def2-SVP on H to F, and def2-TZVP on heavier atoms without the main groups' f functions, with diffuse functions on N, chalcogens and halogens. Every structure, vibration and energy here is from DFT or beyond. ", "energies": "Final energies are single points by PySCF, in the def2-TZVPD basis with density fitting, in SMD's continuum of water at 25 °C, with SMD18's radii for Br and I and at least 2 Å for each metal. Elements past Kr have def2's scalar-relativistic core potentials, and there is no other relativity, no spin–orbit coupling and no counterpoise correction. The second continuum is C-PCM, with 1.2 times the van der Waals radii (1.32 Å for H, and at least 2.4 Å for metals) and no surface tensions. The values in a vacuum are on the same structures. There most ions with two or more negative charges don't bind their last electrons, which only the basis holds in. CCSD(T) is a composite estimate of its basis limit in a vacuum, with ωB97M-V's solvation energy added: Hartree–Fock in quadruple zeta, MP2's correlation extrapolated from triple and quadruple zeta (both by PySCF), and Psi4's DLPNO-CCSD(T) less its local MP2 in triple zeta, with its normal cut-offs, but for a tight one on pairs and looser ones on triples. The bases are jun-cc-pV(n+d)Z for H, B to F and Al to Cl, cc-pwCVnZ for the d block, and aug-cc-pwCVnZ less its highest diffuse shell for the heavier p block, with core potentials from Cu on. The d block's outer cores and the heavier p block's d shells are correlated, and other cores are frozen. On 14 small reactions of ours, the local approximation was 0.014 eV (0.6% of their mean size) from canonical CCSD(T) on average, and at most 0.04 eV (3%), and bound every complex a little too weakly. ωB97M-V was repeated in def2-QZVPPD, as a check of the basis. Psi4 repeated ωB97M-V as a second code, with PCMSolver's IEF-PCM on the same spheres, in the median of five tilings. It began from PySCF's orbitals in a small basis, and took from PySCF SMD's surface tensions and any core potentials' integrals.", "charges_and_bond_orders": "Charges, Wiberg's bond orders (both in intrinsic atomic orbitals) and frontier levels are ωB97M-V's in SMD. Atoms are numbered by their lines in that point's own structure, and angles are in degrees.", "free_energies": "A free energy adds to each method's energy the zero-point and thermal terms of a rigid rotor and harmonic oscillator, with Grimme's free-rotor entropy for soft modes, at 1 mol/L. Each state is the lowest arrangement that was found for it, with no symmetry number or entropy of conformers, so values are for one bond. Changes of conformer and of hydrogen bonds, the moves of protons away from an intermediate's centre or within the reactants' and products' complexes, and a metal's uptake of water are all taken to be fast.", "barriers_and_rates": "The barrier is the largest rise in free energy along the path, from the separate reactants, their complex, or any intermediate that is reached before that rise's top. B3LYP-D4, with estimated thermal terms, judges which minima off the path are so reached. But where such a minimum seemed deep enough to raise the barrier, and its way in lay within about 30 kJ/mol of that top, ωB97M-V at 25 °C settles it for all methods. Every method's barrier is along the path that is lowest by ωB97M-V, which needn't be its own lowest. Rates are Eyring's, with no tunnelling or recrossing. The continuum is that of pure water at 25 °C at every temperature, which is a rough stand-in for a hot or concentrated bath, and its own entropy is counted in the energy. Bringing molecules together costs a gas's entropy here, so a barrier from the separate reactants probably grows too fast with temperature, by roughly 15 kJ/mol in 100 K, and these rates give no reliable activation energy."}, "known_errors": "These calculations missed their check against measurements, in every method. On 31 measured rates of molecules in water, ωB97M-V's barriers are 13 kJ/mol (17%) off on average, which is over a hundredfold in rate. It orders 49 of 53 clearly different pairs of molecules' rates rightly, but its differences are about as far off as the measured ones are large. Against 19 etch rates of Si, Ge and their compounds, each taken as one site's barrier, it's 27 kJ/mol (30%) off, and orders only 16 of 21 clear pairs rightly, so it doesn't predict selectivities. Its 22 activation energies are 30 kJ/mol (51%) too low on average. No molecule tested an oxidation, fluoride's attack on Si, or any bond of Si or Ge but Si–O, and nothing tested HfO₂, ZrO₂, a low-k film or any III–V compound but AlN. For Si–N bonds, ωB97M-V's barriers are 38 kJ/mol (40%) too low on average against six etch rates of silicon nitride, and they wrongly make it faster than silica in dilute HF. Water's own path also runs in such a bath, so a barrier above water's doesn't mean that this etchant slows the step. In our own tests, three new searches in place of the one, with an earlier and less thorough way of following them up, moved 102 barriers by 4 kJ/mol (6%) on average, 13 of them by over 10, and by at most 26. Converging and vibrating the structures again in a triple-zeta basis on every atom moved 21 smaller cases' barriers by 1.2 kJ/mol (1.4%) on average, and by at most 4. The forces leave out the grid's response. Adding it, on a finer grid, moved 34 structures' free energies by 0.3 kJ/mol on average (0.4% of a typical barrier), and by at most 3.", "separate_reactants": {"about": "The zero of every level is the cluster alone at 1 mol/L, and the etchant together with its waters at 1 mol/L, each in the continuum. The etchant's waters are arranged as in a further search, for forms with fewer hydrogen bonds, whose softer vibrations lower the free energy. ", "cluster": {"centre": "Si2", "centre's_charge": 1.9, "centre's_neighbours": [{"atoms": "Si2–N5", "group": "N(Si)(Si), which leaves", "length_ang": 1.715, "bond_order": 0.74, "charge": -1.35, "hydrogen_bonds_accepted": 0}, {"atoms": "Si2–O1", "group": "OH", "length_ang": 1.641, "bond_order": 0.75, "charge": -0.9, "hydrogen_bonds_accepted": 0, "angle_from_the_leaving_atom": 103}, {"atoms": "Si2–O3", "group": "OH", "length_ang": 1.64, "bond_order": 0.75, "charge": -0.91, "hydrogen_bonds_accepted": 0, "angle_from_the_leaving_atom": 114}, {"atoms": "Si2–O4", "group": "OH", "length_ang": 1.64, "bond_order": 0.75, "charge": -0.91, "hydrogen_bonds_accepted": 0, "angle_from_the_leaving_atom": 114}], "highest_filled_eV": -9.952, "lowest_empty_eV": 0.668}, "etchant_with_its_waters": {"molecules": "C₂H₄O₂ + 4 H₂O", "highest_filled_eV": -10.804, "imaginary_modes_counted_as_real_per_cm": ["11i"]}}, "mechanism": "associative: the centre takes a new group, and the bond breaks afterwards", "lowest_path_found": [{"point": "the reactants' complex", "molecules": "Si₃H₉NO₃ + C₂H₄O₂ + 4 H₂O", "free_energy_at_25_C_kJ_per_mol": {"ωB97M-V": 16.2, "PBE0-D3(BJ)": 10.9, "r²SCAN-D4": 10.6, "LC-ωPBE-D3(BJ)": 16.8, "ωB97M-V in C-PCM": 14.4}, "energy_without_thermal_terms_by_ωB97M-V_kJ_per_mol": -60.0, "centre": "Si2", "centre's_charge": 1.87, "centre's_neighbours": [{"atoms": "Si2–N5", "group": "N(Si)(Si), which leaves", "length_ang": 1.714, "bond_order": 0.76, "charge": -1.34, "hydrogen_bonds_accepted": 0}, {"atoms": "Si2–O1", "group": "OH", "length_ang": 1.632, "bond_order": 0.78, "charge": -0.92, "hydrogen_bonds_accepted": 0, "angle_from_the_leaving_atom": 112}, {"atoms": "Si2–O3", "group": "OH", "length_ang": 1.645, "bond_order": 0.72, "charge": -0.9, "hydrogen_bonds_accepted": 1, "angle_from_the_leaving_atom": 106}, {"atoms": "Si2–O4", "group": "OH", "length_ang": 1.646, "bond_order": 0.73, "charge": -0.9, "hydrogen_bonds_accepted": 1, "angle_from_the_leaving_atom": 111}]}, {"point": "saddle 1", "what": "Between the two ends of its descents, Si2–O13 forms.", "unstable_mode_per_cm": "122i", "that_mode_mostly_changes": ["Si2–O13"], "free_energy_at_25_C_kJ_per_mol": {"ωB97M-V": 83.1, "PBE0-D3(BJ)": 83.9, "r²SCAN-D4": 76.4, "LC-ωPBE-D3(BJ)": 86.4, "ωB97M-V in C-PCM": 85.0}, "energy_without_thermal_terms_by_ωB97M-V_kJ_per_mol": -1.8, "centre": "Si2", "centre's_charge": 1.86, "centre's_neighbours": [{"atoms": "Si2–N5", "group": "NH(Si)(Si), which leaves", "length_ang": 1.885, "bond_order": 0.5, "charge": -1.11, "hydrogen_bonds_accepted": 0}, {"atoms": "Si2–O1", "group": "OH", "length_ang": 1.624, "bond_order": 0.78, "charge": -0.93, "hydrogen_bonds_accepted": 0, "angle_from_the_leaving_atom": 101}, {"atoms": "Si2–O3", "group": "OH", "length_ang": 1.636, "bond_order": 0.76, "charge": -0.89, "hydrogen_bonds_accepted": 0, "angle_from_the_leaving_atom": 94}, {"atoms": "Si2–O4", "group": "OH", "length_ang": 1.619, "bond_order": 0.8, "charge": -0.91, "hydrogen_bonds_accepted": 0, "angle_from_the_leaving_atom": 94}, {"atoms": "Si2–O13", "group": "OH₂", "length_ang": 2.344, "bond_order": 0.2, "charge": -0.75, "hydrogen_bonds_accepted": 0, "angle_from_the_leaving_atom": 175}]}, {"point": "intermediate 1", "what": "an adduct", "molecules": "Si₃H₁₂NO₄⁺ + C₂H₃O₂⁻ + 3 H₂O", "free_energy_at_25_C_kJ_per_mol": {"ωB97M-V": 61.2, "PBE0-D3(BJ)": 58.1, "r²SCAN-D4": 52.2, "LC-ωPBE-D3(BJ)": 60.9, "ωB97M-V in C-PCM": 58.6}, "energy_without_thermal_terms_by_ωB97M-V_kJ_per_mol": -24.3, "centre": "Si2", "centre's_charge": 1.85, "centre's_neighbours": [{"atoms": "Si2–N5", "group": "NH(Si)(Si), which leaves", "length_ang": 2.012, "bond_order": 0.39, "charge": -1.1, "hydrogen_bonds_accepted": 0}, {"atoms": "Si2–O1", "group": "OH", "length_ang": 1.642, "bond_order": 0.74, "charge": -0.92, "hydrogen_bonds_accepted": 0, "angle_from_the_leaving_atom": 87}, {"atoms": "Si2–O3", "group": "OH", "length_ang": 1.663, "bond_order": 0.71, "charge": -0.92, "hydrogen_bonds_accepted": 0, "angle_from_the_leaving_atom": 86}, {"atoms": "Si2–O4", "group": "OH", "length_ang": 1.65, "bond_order": 0.73, "charge": -0.92, "hydrogen_bonds_accepted": 0, "angle_from_the_leaving_atom": 86}, {"atoms": "Si2–O13", "group": "OH₂", "length_ang": 1.839, "bond_order": 0.47, "charge": -0.73, "hydrogen_bonds_accepted": 0, "angle_from_the_leaving_atom": 178}]}, {"point": "saddle 2", "what": "Between the two ends of its descents, Si2–N5 breaks and H32 moves from O13 to O11.", "unstable_mode_per_cm": "680i", "that_mode_mostly_changes": ["O11–H32", "O13–H32"], "free_energy_at_25_C_kJ_per_mol": {"ωB97M-V": 53.7, "PBE0-D3(BJ)": 51.1, "r²SCAN-D4": 43.7, "LC-ωPBE-D3(BJ)": 53.6, "ωB97M-V in C-PCM": 49.6}, "energy_without_thermal_terms_by_ωB97M-V_kJ_per_mol": -24.1, "note": "By ωB97M-V, with the thermal terms, it lies under a neighbouring minimum, and so is no barrier from that side.", "centre": "Si2", "centre's_charge": 1.85, "centre's_neighbours": [{"atoms": "Si2–N5", "group": "NH(Si)(Si), which leaves", "length_ang": 2.061, "bond_order": 0.36, "charge": -1.1, "hydrogen_bonds_accepted": 0}, {"atoms": "Si2–O1", "group": "OH", "length_ang": 1.648, "bond_order": 0.73, "charge": -0.92, "hydrogen_bonds_accepted": 0, "angle_from_the_leaving_atom": 86}, {"atoms": "Si2–O3", "group": "OH", "length_ang": 1.668, "bond_order": 0.71, "charge": -0.92, "hydrogen_bonds_accepted": 0, "angle_from_the_leaving_atom": 85}, {"atoms": "Si2–O4", "group": "OH", "length_ang": 1.654, "bond_order": 0.72, "charge": -0.92, "hydrogen_bonds_accepted": 0, "angle_from_the_leaving_atom": 85}, {"atoms": "Si2–O13", "group": "OH₂", "length_ang": 1.786, "bond_order": 0.53, "charge": -0.79, "hydrogen_bonds_accepted": 0, "angle_from_the_leaving_atom": 178}], "other_changing_bonds": [{"atoms": "O11–H32", "length_ang": 1.226, "bond_order": 0.4}, {"atoms": "O13–H32", "length_ang": 1.19, "bond_order": 0.43}]}, {"point": "the products' complex", "molecules": "SiH₄O₄ + C₂H₄O₂ + Si₂H₇N + 3 H₂O", "free_energy_at_25_C_kJ_per_mol": {"ωB97M-V": -3.4, "PBE0-D3(BJ)": -9.5, "r²SCAN-D4": -13.8, "LC-ωPBE-D3(BJ)": 0.1, "ωB97M-V in C-PCM": -5.0}, "energy_without_thermal_terms_by_ωB97M-V_kJ_per_mol": -76.0, "centre": "Si2", "centre's_charge": 1.93, "centre's_neighbours": [{"atoms": "Si2–N5", "group": "NH(Si)(Si), which leaves", "length_ang": 3.741, "bond_order": 0, "charge": -1.16, "hydrogen_bonds_accepted": 1}, {"atoms": "Si2–O1", "group": "OH", "length_ang": 1.648, "bond_order": 0.71, "charge": -0.91, "hydrogen_bonds_accepted": 1}, {"atoms": "Si2–O3", "group": "OH", "length_ang": 1.626, "bond_order": 0.78, "charge": -0.92, "hydrogen_bonds_accepted": 0}, {"atoms": "Si2–O4", "group": "OH", "length_ang": 1.624, "bond_order": 0.79, "charge": -0.93, "hydrogen_bonds_accepted": 0}, {"atoms": "Si2–O13", "group": "OH", "length_ang": 1.651, "bond_order": 0.7, "charge": -0.9, "hydrogen_bonds_accepted": 1}]}], "barrier": {"at_25_C_kJ_per_mol": {"ωB97M-V": 83.1, "PBE0-D3(BJ)": 83.9, "r²SCAN-D4": 76.4, "LC-ωPBE-D3(BJ)": 86.4, "ωB97M-V in C-PCM": 85.0}, "range_over_the_methods_kJ_per_mol": 10.0, "that_range_as_percent_of_ωB97M-V's_barrier": 12, "by_ωB97M-V_it_runs": "from the separate reactants to saddle 1", "its_parts_by_ωB97M-V_kJ_per_mol": {"energy_in_a_vacuum": -27.7, "the_continuum": 25.9, "zero_point_energy": 17.0, "thermal_enthalpy": -7.7, "minus_T_times_entropy": 75.7}, "the_same_rise_by_the_structures'_B3LYP-D4_kJ_per_mol": 80.3, "the_same_rise_in_repeats_kJ_per_mol": {"ωB97M-V/def2-QZVPPD": 87.4, "ωB97M-V by Psi4": 82.8}}, "rates": [{"celsius": 25, "barrier_by_ωB97M-V_kJ_per_mol": 83.1, "log10_of_the_rate_per_second_with_1_mol_per_L_of_etchant": {"ωB97M-V": -1.8, "PBE0-D3(BJ)": -1.9, "r²SCAN-D4": -0.6, "LC-ωPBE-D3(BJ)": -2.3, "ωB97M-V in C-PCM": -2.1}, "log10_of_the_dilute_rate_constant_from_the_separate_reactants_by_ωB97M-V_L_per_mol_s": -1.8}, {"celsius": 80, "barrier_by_ωB97M-V_kJ_per_mol": 96.7, "log10_of_the_rate_per_second_with_1_mol_per_L_of_etchant": {"ωB97M-V": -1.4, "PBE0-D3(BJ)": -1.6, "r²SCAN-D4": -0.4, "LC-ωPBE-D3(BJ)": -1.9, "ωB97M-V in C-PCM": -1.7}}], "another_path": {"mechanism": "associative: the centre takes a new group, and the bond breaks afterwards", "points": ["the reactants' complex", {"point": "saddle 3", "what": "Between the two ends of its descents, Si2–O13 forms and H31 moves from O13 to O12.", "unstable_mode_per_cm": "94i", "that_mode_mostly_changes": ["Si2–O13"], "free_energy_at_25_C_kJ_per_mol": {"ωB97M-V": 89.0, "PBE0-D3(BJ)": 88.2, "r²SCAN-D4": 81.5, "LC-ωPBE-D3(BJ)": 91.4, "ωB97M-V in C-PCM": 90.5}, "energy_without_thermal_terms_by_ωB97M-V_kJ_per_mol": 11.3, "centre": "Si2", "centre's_charge": 1.86, "centre's_neighbours": [{"atoms": "Si2–N5", "group": "NH(Si)(Si), which leaves", "length_ang": 1.867, "bond_order": 0.52, "charge": -1.11, "hydrogen_bonds_accepted": 0}, {"atoms": "Si2–O1", "group": "OH", "length_ang": 1.617, "bond_order": 0.8, "charge": -0.91, "hydrogen_bonds_accepted": 0, "angle_from_the_leaving_atom": 97}, {"atoms": "Si2–O3", "group": "OH", "length_ang": 1.64, "bond_order": 0.74, "charge": -0.9, "hydrogen_bonds_accepted": 0, "angle_from_the_leaving_atom": 94}, {"atoms": "Si2–O4", "group": "OH", "length_ang": 1.617, "bond_order": 0.8, "charge": -0.91, "hydrogen_bonds_accepted": 1, "angle_from_the_leaving_atom": 101}, {"atoms": "Si2–O13", "group": "OH₂", "length_ang": 2.453, "bond_order": 0.17, "charge": -0.77, "hydrogen_bonds_accepted": 0, "angle_from_the_leaving_atom": 173}]}, {"point": "intermediate 2", "what": "an adduct", "molecules": "Si₃H₁₁NO₄ + C₂H₄O₂ + 3 H₂O", "free_energy_at_25_C_kJ_per_mol": {"ωB97M-V": 52.8, "PBE0-D3(BJ)": 57.7, "r²SCAN-D4": 51.7, "LC-ωPBE-D3(BJ)": 57.4, "ωB97M-V in C-PCM": 53.3}, "energy_without_thermal_terms_by_ωB97M-V_kJ_per_mol": -32.8, "centre": "Si2", "centre's_charge": 1.85, "centre's_neighbours": [{"atoms": "Si2–N5", "group": "NH(Si)(Si), which leaves", "length_ang": 2.124, "bond_order": 0.32, "charge": -1.11, "hydrogen_bonds_accepted": 0}, {"atoms": "Si2–O1", "group": "OH", "length_ang": 1.65, "bond_order": 0.72, "charge": -0.91, "hydrogen_bonds_accepted": 0, "angle_from_the_leaving_atom": 84}, {"atoms": "Si2–O3", "group": "OH", "length_ang": 1.669, "bond_order": 0.71, "charge": -0.91, "hydrogen_bonds_accepted": 0, "angle_from_the_leaving_atom": 83}, {"atoms": "Si2–O4", "group": "OH", "length_ang": 1.663, "bond_order": 0.7, "charge": -0.9, "hydrogen_bonds_accepted": 1, "angle_from_the_leaving_atom": 84}, {"atoms": "Si2–O13", "group": "OH", "length_ang": 1.747, "bond_order": 0.59, "charge": -0.86, "hydrogen_bonds_accepted": 1, "angle_from_the_leaving_atom": 179}]}, {"point": "saddle 4", "what": "Between the two ends of its descents, Si2–N5 breaks.", "unstable_mode_per_cm": "128i", "that_mode_mostly_changes": ["Si2–N5"], "free_energy_at_25_C_kJ_per_mol": {"ωB97M-V": 51.6, "PBE0-D3(BJ)": 57.7, "r²SCAN-D4": 50.9, "LC-ωPBE-D3(BJ)": 58.4, "ωB97M-V in C-PCM": 52.1}, "energy_without_thermal_terms_by_ωB97M-V_kJ_per_mol": -31.5, "note": "By ωB97M-V, with the thermal terms, it lies under a neighbouring minimum, and so is no barrier from that side.", "centre": "Si2", "centre's_charge": 1.87, "centre's_neighbours": [{"atoms": "Si2–N5", "group": "NH(Si)(Si), which leaves", "length_ang": 2.289, "bond_order": 0.24, "charge": -1.12, "hydrogen_bonds_accepted": 0}, {"atoms": "Si2–O1", "group": "OH", "length_ang": 1.641, "bond_order": 0.74, "charge": -0.91, "hydrogen_bonds_accepted": 0, "angle_from_the_leaving_atom": 82}, {"atoms": "Si2–O3", "group": "OH", "length_ang": 1.66, "bond_order": 0.72, "charge": -0.91, "hydrogen_bonds_accepted": 0, "angle_from_the_leaving_atom": 81}, {"atoms": "Si2–O4", "group": "OH", "length_ang": 1.653, "bond_order": 0.71, "charge": -0.9, "hydrogen_bonds_accepted": 1, "angle_from_the_leaving_atom": 82}, {"atoms": "Si2–O13", "group": "OH", "length_ang": 1.726, "bond_order": 0.61, "charge": -0.86, "hydrogen_bonds_accepted": 1, "angle_from_the_leaving_atom": 178}]}, "the products' complex"], "barrier_at_25_C_kJ_per_mol": {"ωB97M-V": 89.0, "PBE0-D3(BJ)": 88.2, "r²SCAN-D4": 81.5, "LC-ωPBE-D3(BJ)": 91.4, "ωB97M-V in C-PCM": 90.5}}, "net_reaction": {"about": "That bond's reaction with the neutral reagent, between separate molecules in the continuum with no explicit water, each at 1 mol/L but for water, which is pure. Against eight measured equilibria, ωB97M-V's net reactions are 28 kJ/mol (109%) too favourable for the four in which HF replaces a borate's OH, and 6 (47%) off on average for the rest.", "smiles": "O + O[Si](O)(O)N([SiH3])[SiH3] >> O[Si](O)(O)O + [SiH3]N[SiH3]", "free_energy_at_25_C_kJ_per_mol": {"ωB97M-V": -39.7, "PBE0-D3(BJ)": -37.3, "r²SCAN-D4": -43.1, "LC-ωPBE-D3(BJ)": -34.2, "CCSD(T)": -39.4, "ωB97M-V in C-PCM": -42.1}, "energy_without_thermal_terms_by_ωB97M-V_kJ_per_mol": -20.1}, "other_saddles_or_held_points": {"about": "These are the structures' own B3LYP-D4 energies, with no thermal terms, above the reactants' complex. None is on the paths above.", "list": [{"between": ["the reactants' complex", "the products' complex"], "is_a_saddle": true, "energy_kJ_per_mol": 83.7, "changing_bonds_ang": ["Si–N 1.91", "Si–O 2.44"]}]}, "starts_in_the_search": 8944, "doubts": ["Some of these results are doubtful; see the notes after them."], "series": ["Si–N(SiH₃)₂, with NH₂ or OH on the centre, in which what changes is the number of OH groups on the centre", "Si(OH)₃ bound to N, in which what changes is the group that leaves", "Si(OH)₃ bound to SiH₃ through a bridge, in which what changes is the bridge", "Si(OH)₃–N(SiH₃)₂ with each etchant"], "structures_ang": {"the separate cluster": ["O 1.370 1.654 0.759", "Si 0.498 1.068 -0.501", "O 1.405 0.837 -1.848", "O -0.605 2.141 -1.068", "N -0.192 -0.372 0.126", "Si 0.093 -0.876 1.779", "Si -1.209 -1.384 -0.876", "H 1.863 2.482 0.658", "H 2.133 0.199 -1.802", "H -1.312 2.427 -0.471", "H 1.529 -1.132 2.041", "H -0.408 0.120 2.756", "H -0.659 -2.144 1.958", "H -0.630 -2.744 -1.007", "H -2.565 -1.513 -0.288", "H -1.310 -0.761 -2.216"], "the reactants' complex": ["O 0.291 -0.565 2.583", "Si 0.307 -0.118 1.014", "O 1.698 -0.596 0.275", "O -0.997 -0.825 0.302", "N 0.260 1.587 0.844", "Si -1.173 2.509 1.235", "Si 1.686 2.463 0.330", "O 1.270 -0.681 -2.423", "C -2.296 2.535 -2.961", "C -1.491 1.347 -2.523", "O -1.969 0.407 -1.884", "O -0.230 1.389 -2.897", "O 2.746 -2.852 1.232", "O -1.456 -3.497 0.832", "O 0.470 -3.285 2.725", "H 0.328 -1.534 2.777", "H 2.151 -1.421 0.615", "H 0.290 0.548 -2.654", "H -0.882 3.507 2.294", "H -2.217 1.577 1.719", "H -1.676 3.238 0.045", "H 2.825 2.246 1.254", "H 2.108 2.102 -1.042", "H 1.318 3.902 0.352", "H 0.813 -1.517 -2.604", "H 1.497 -0.714 -1.462", "H -2.421 2.491 -4.055", "H -3.280 2.533 -2.478", "H -1.754 3.462 -2.727", "H -1.294 -0.462 -0.569", "H 3.519 -2.707 1.799", "H 2.023 -3.128 1.845", "H -1.197 -4.025 0.062", "H -1.352 -2.559 0.547", "H -0.253 -3.518 2.086", "H 0.337 -3.837 3.511"], "saddle 1": ["O 0.399 0.997 -1.412", "Si -0.775 1.117 -0.297", "O -1.743 2.426 -0.458", "O -1.249 -0.198 0.520", "N 0.184 1.849 1.152", "Si -0.552 1.489 2.779", "Si 0.639 3.597 0.944", "O 2.608 0.460 1.126", "C 1.557 -2.917 0.609", "C 1.305 -2.220 -0.711", "O 1.914 -1.128 -0.938", "O 0.468 -2.723 -1.517", "O -2.138 0.340 -2.038", "O -0.661 -1.347 -3.522", "O -2.074 -2.510 -0.514", "H 0.987 0.193 -1.359", "H -2.353 2.415 -1.210", "H -1.629 -1.018 0.101", "H 0.023 2.494 3.702", "H -2.011 1.670 2.679", "H -0.151 0.131 3.181", "H -0.487 4.408 1.445", "H 0.926 3.847 -0.479", "H 1.844 3.804 1.775", "H 2.449 -0.208 0.407", "H 2.731 -0.058 1.935", "H 0.946 -2.408 1.374", "H 2.610 -2.822 0.908", "H 1.261 -3.973 0.572", "H 1.103 1.318 1.153", "H -1.614 -0.283 -2.615", "H -2.927 -0.157 -1.771", "H -0.148 -1.832 -2.819", "H 0.001 -0.844 -4.020", "H -2.255 -3.149 0.193", "H -1.191 -2.764 -0.872"], "intermediate 1": ["O 1.224 1.593 0.174", "Si 1.270 0.184 -0.668", "O 2.047 0.122 -2.137", "O 0.793 -1.220 0.056", "N 3.073 -0.150 0.161", "Si 3.194 0.578 1.814", "Si 3.559 -1.888 0.095", "O -3.655 -0.921 0.552", "C -3.296 2.846 1.409", "C -2.094 2.350 0.639", "O -2.257 1.294 -0.070", "O -0.997 2.958 0.713", "O -0.347 0.513 -1.481", "O -1.368 -1.452 -2.888", "O -1.624 -2.446 -0.377", "H 0.375 2.104 0.297", "H -2.399 -1.964 0.018", "H -0.098 -1.609 -0.114", "H 4.332 -0.118 2.469", "H 3.513 2.012 1.709", "H 1.966 0.285 2.571", "H 3.046 -2.547 1.311", "H 3.070 -2.517 -1.144", "H 5.041 -1.906 0.112", "H -3.227 -0.042 0.384", "H -3.779 -0.964 1.512", "H -3.073 3.772 1.954", "H -4.136 3.012 0.716", "H -3.611 2.067 2.122", "H 1.506 0.336 -2.911", "H -0.713 -0.206 -2.088", "H -1.142 0.854 -0.879", "H -0.718 -1.929 -3.426", "H -1.502 -2.006 -2.080", "H -1.697 -3.367 -0.086", "H 3.724 0.373 -0.441"], "saddle 2": ["O 1.241 1.576 0.244", "Si 1.232 0.190 -0.648", "O 2.027 0.157 -2.115", "O 0.822 -1.244 0.067", "N 3.096 -0.156 0.162", "Si 3.224 0.511 1.833", "Si 3.588 -1.880 0.020", "O -3.635 -0.947 0.603", "C -3.346 2.890 1.294", "C -2.109 2.391 0.595", "O -2.260 1.315 -0.114", "O -1.016 2.978 0.699", "O -0.362 0.527 -1.381", "O -1.380 -1.458 -2.862", "O -1.605 -2.475 -0.344", "H 0.405 2.102 0.341", "H -2.377 -1.994 0.056", "H -0.070 -1.634 -0.088", "H 4.367 -0.199 2.468", "H 3.538 1.949 1.781", "H 2.004 0.192 2.592", "H 3.112 -2.592 1.222", "H 3.078 -2.476 -1.228", "H 5.071 -1.899 0.001", "H -3.229 -0.069 0.407", "H -3.735 -0.968 1.567", "H -3.140 3.809 1.857", "H -4.139 3.073 0.553", "H -3.713 2.109 1.979", "H 1.477 0.384 -2.879", "H -0.718 -0.166 -2.004", "H -1.275 0.933 -0.735", "H -0.716 -1.921 -3.396", "H -1.497 -2.011 -2.052", "H -1.682 -3.398 -0.061", "H 3.724 0.401 -0.433"], "the products' complex": ["O -0.361 -0.789 1.096", "Si -1.592 0.077 0.426", "O -1.408 1.673 0.680", "O -3.000 -0.362 1.106", "N 1.338 2.360 0.870", "Si 1.582 2.557 2.590", "Si 1.603 3.583 -0.351", "O -2.752 -2.470 -1.915", "C 3.106 -0.082 -2.517", "C 1.824 -0.235 -1.758", "O 1.783 -0.436 -0.542", "O 0.741 -0.095 -2.497", "O -1.571 -0.196 -1.202", "O -0.922 -3.438 1.734", "O -3.391 -3.024 0.700", "H 0.467 -0.762 0.555", "H -0.475 2.001 0.755", "H -3.277 -1.308 1.008", "H 1.051 3.890 2.960", "H 0.844 1.490 3.305", "H 3.014 2.484 2.979", "H 0.922 4.821 0.097", "H 1.021 3.100 -1.625", "H 3.042 3.883 -0.570", "H -3.038 -2.817 -1.036", "H -2.127 -3.127 -2.258", "H 3.281 0.997 -2.667", "H 3.032 -0.550 -3.508", "H 3.942 -0.501 -1.945", "H 1.615 1.426 0.542", "H -0.111 -0.144 -1.960", "H -1.990 -1.050 -1.524", "H -0.863 -3.561 2.693", "H -0.649 -2.505 1.576", "H -4.118 -3.561 1.050", "H -2.562 -3.333 1.151"], "saddle 3": ["O -1.203 -0.713 1.249", "Si -0.982 0.631 0.377", "O -2.246 1.656 0.173", "O 0.192 0.662 -0.734", "N -0.204 1.664 1.725", "Si -0.825 1.283 3.402", "Si -0.196 3.459 1.386", "O -1.357 -3.156 0.235", "C 1.218 -3.219 -3.519", "C 0.446 -2.222 -2.680", "O 1.017 -1.153 -2.323", "O -0.751 -2.518 -2.367", "O -2.226 -0.527 -1.391", "O 2.691 1.844 -0.625", "O 2.520 1.073 1.984", "H -1.288 -1.625 0.847", "H -2.832 1.477 -0.577", "H 0.407 -0.111 -1.368", "H -0.449 2.453 4.226", "H -2.290 1.151 3.327", "H -0.145 0.067 3.875", "H 0.952 4.000 2.142", "H -1.469 4.002 1.896", "H -0.028 3.662 -0.063", "H -1.081 -3.038 -0.705", "H -0.685 -3.734 0.629", "H 2.220 -2.851 -3.774", "H 0.655 -3.437 -4.440", "H 1.305 -4.165 -2.961", "H 0.815 1.378 1.771", "H -1.675 -1.259 -1.791", "H -3.017 -0.972 -1.048", "H 3.267 1.364 -1.238", "H 1.794 1.458 -0.757", "H 2.770 1.298 1.053", "H 2.678 0.120 2.066"], "intermediate 2": ["O 1.241 1.432 -0.098", "Si 1.179 0.077 -1.037", "O 2.065 0.038 -2.451", "O 0.723 -1.364 -0.346", "N 3.055 -0.363 -0.144", "Si 3.185 0.309 1.516", "Si 3.452 -2.106 -0.281", "O -3.156 -0.989 0.528", "C -3.362 3.066 0.874", "C -2.142 2.497 0.215", "O -2.394 1.483 -0.595", "O -1.003 2.923 0.400", "O -0.355 0.477 -1.772", "O -1.600 -2.438 -1.229", "O -0.780 -1.022 2.102", "H 0.421 1.970 -0.001", "H -1.653 -1.031 1.660", "H -0.114 -1.774 -0.688", "H 4.297 -0.423 2.182", "H 3.538 1.738 1.460", "H 1.947 0.034 2.265", "H 2.899 -2.797 0.901", "H 2.956 -2.671 -1.548", "H 4.932 -2.219 -0.251", "H -3.137 -0.083 0.160", "H -4.080 -1.166 0.759", "H -3.091 3.883 1.552", "H -4.056 3.432 0.100", "H -3.880 2.268 1.428", "H 1.556 0.279 -3.238", "H -0.743 -0.212 -2.333", "H -1.542 1.111 -1.041", "H -2.248 -2.009 -0.622", "H -1.671 -3.388 -1.047", "H -0.148 -1.125 1.363", "H 3.711 0.161 -0.738"], "saddle 4": ["O 1.241 1.432 -0.159", "Si 1.119 0.088 -1.093", "O 2.069 0.009 -2.452", "O 0.704 -1.334 -0.361", "N 3.133 -0.384 -0.112", "Si 3.216 0.312 1.522", "Si 3.487 -2.119 -0.256", "O -3.181 -0.984 0.489", "C -3.352 3.033 0.935", "C -2.147 2.480 0.237", "O -2.422 1.507 -0.616", "O -1.000 2.878 0.432", "O -0.386 0.489 -1.836", "O -1.592 -2.454 -1.217", "O -0.812 -0.916 2.074", "H 0.421 1.963 -0.019", "H -1.682 -0.962 1.629", "H -0.126 -1.771 -0.694", "H 4.309 -0.378 2.262", "H 3.549 1.748 1.445", "H 1.958 0.053 2.246", "H 2.897 -2.802 0.915", "H 2.982 -2.673 -1.526", "H 4.961 -2.305 -0.215", "H -3.174 -0.080 0.116", "H -4.103 -1.173 0.721", "H -3.067 3.844 1.615", "H -4.075 3.397 0.189", "H -3.842 2.223 1.499", "H 1.607 0.252 -3.269", "H -0.782 -0.195 -2.398", "H -1.584 1.140 -1.075", "H -2.251 -2.017 -0.628", "H -1.657 -3.400 -1.015", "H -0.174 -1.044 1.345", "H 3.758 0.145 -0.731"]}, "notes_on_the_results": {"doubts": ["For intermediate 2: Psi4's energy in water changes by 0.14 eV on another tiling of its cavity."]}, "run_times": ["search by a learned potential (OrbMol-v2) plus a model of solvation (36 atoms): 846 s on 32 vCPUs (Intel Xeon).", "convergence of saddles, with the descents to their ends, by B3LYP-D4 in C-PCM water, in PySCF, 5 runs (36 atoms): 856 to 1,854 s each on 16 vCPUs (Intel Xeon).", "relaxation of the lowest candidates by B3LYP-D4 in C-PCM water, in PySCF, 5 runs (36 atoms): 94 to 1,013 s each on 16 vCPUs (AMD EPYC, Intel Xeon).", "vibrations by B3LYP-D4 in C-PCM water, in PySCF, 8 runs (36 atoms): 1,348 to 1,790 s each on 32 vCPUs (AMD EPYC, Intel Xeon).", "def2-TZVPD single points in PySCF, in four functionals in SMD water, and in ωB97M-V also in C-PCM and a vacuum, 9 runs (36 atoms): 956 to 1,607 s each on 8 vCPUs (AMD EPYC, Intel Xeon).", "search by a learned potential (OrbMol-v2) plus a model of solvation, 2 runs (16 to 20 atoms): 198 to 767 s each on 16 vCPUs (AMD EPYC).", "relaxation of the lowest candidates by B3LYP-D4 in C-PCM water, in PySCF, 5 runs (3 to 20 atoms): 17 to 279 s each on 4 vCPUs (AMD EPYC, Intel Xeon).", "vibrations by B3LYP-D4 in C-PCM water, in PySCF, 2 runs (16 to 20 atoms): 222 to 231 s each on 16 vCPUs (AMD EPYC, Intel Xeon).", "search by a learned potential (OrbMol-v2) plus a model of solvation, 3 runs (3 to 10 atoms): 10 to 208 s each on 4 vCPUs (AMD EPYC).", "vibrations by B3LYP-D4 in C-PCM water, in PySCF, 3 runs (3 to 10 atoms): 7 to 86 s each on 4 vCPUs (AMD EPYC).", "ωB97M-V/def2-QZVPPD single point in SMD water, in PySCF, 8 runs (36 atoms): 253 to 576 s each on 32 vCPUs (AMD EPYC, Intel Xeon).", "def2-TZVPD single points in PySCF, in four functionals in SMD water, and in ωB97M-V also in C-PCM and a vacuum, 5 runs (3 to 20 atoms): 18 to 510 s each on 4 vCPUs (AMD EPYC, Intel Xeon).", "ωB97M-V/def2-QZVPPD single point in SMD water, in PySCF (16 atoms): 245 s on 4 vCPUs (Intel Xeon).", "ωB97M-V/def2-QZVPPD single point in SMD water, in PySCF (20 atoms): 185 s on 8 vCPUs (AMD EPYC)."]}